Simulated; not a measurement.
{"series": "The residual resistivity of RuSi (CsCl type) with defects, about 6 for each 100 of all the crystal's sites", "what_changes": "the defect", "about": "These values are gathered from the members' own records, and the series may have further members that aren't given here. A pair of members is compared in the methods that have both. The methods disagree on it if two put it in opposite orders, each by more than any stated margin, and it's otherwise too close to tell if one is within that margin. Signs are counted likewise. A percentage is null where the mean size is within the margin. Agreement between methods doesn't show that they're right.", "quantities": [{"quantity": "the residual resistivity, in µΩ·cm", "methods_and_checks": [{"for": ["C on sites of Ru", "Cl on sites of Si", "F on sites of Ru", "Ru on sites of Si", "Si on sites of Ru", "vacancies on sites of Ru", "vacancies on sites of Si"], "about": "The Kubo–Greenwood formula on plane-wave DFT in VASP, with our own extrapolation from an added scattering rate η to none, in three random supercells of about 200 sites, with their atoms at rest after relaxations by a learned potential and then PBEsol. The cells' scatter leaves a value unsure by several per cent or more, in all the methods alike, so close members' order is unsure. We didn't calculate whether a crystal would hold so much disorder. We compared about 680 of our results with about 3 defects for each 100 sites, in PBEsol, with the dilute limit by another method and program, which they needn't match exactly. In hosts with ample carriers, about 530 defects with no spin gave a median of 0.99 times that limit, with four fifths between 0.78 and 1.22 times, and all between 0.3 and 2.5. Another 70 weak scatterers, whose limit is under 5 µΩ·cm, gave 0.8 to 2.3 times, and 34 that were run with spin 0.2 to 1.9. In semimetals and other hosts with few carriers, 46 gave 0.1 to 3.3 times. That leaves out the cases that we call unresolved and ten whose guests lay in another place, and no larger amount was compared. The functionals share these errors, so their spread is no bound on them. This method narrowly passed its lab check on crystals. r²SCAN (or PBEsol, for three with moments) was off by a factor of 1.32 on average, where our limit for passing is 1.35, against the measured residual resistivities of 21 crystals with 2 to 26% of vacancies or solutes. It gave 0.6 to 1.3 times the measured value, but 3.5 times for one nitride whose perfect crystal is unstable. It put in the right order all ten pairs that differ only in amount, and whose measured values differ by over 20%. None had interstitials or exchanged atoms, and none was of NiAl, TiN, Ru, Mo, Rh or Ir."}, {"for": ["O between the sites"], "about": "The Kubo–Greenwood formula on plane-wave DFT in VASP, with our own extrapolation from an added scattering rate η to none, in three random supercells of about 200 sites, with their atoms at rest after relaxations by a learned potential and then PBEsol. That potential alone chose the place between the sites. The cells' scatter leaves a value unsure by several per cent or more, in all the methods alike, so close members' order is unsure. We didn't calculate whether a crystal would hold so much disorder. We compared about 680 of our results with about 3 defects for each 100 sites, in PBEsol, with the dilute limit by another method and program, which they needn't match exactly. In hosts with ample carriers, about 530 defects with no spin gave a median of 0.99 times that limit, with four fifths between 0.78 and 1.22 times, and all between 0.3 and 2.5. Another 70 weak scatterers, whose limit is under 5 µΩ·cm, gave 0.8 to 2.3 times, and 34 that were run with spin 0.2 to 1.9. In semimetals and other hosts with few carriers, 46 gave 0.1 to 3.3 times. That leaves out the cases that we call unresolved and ten whose guests lay in another place, and no larger amount was compared. The functionals share these errors, so their spread is no bound on them. This method narrowly passed its lab check on crystals. r²SCAN (or PBEsol, for three with moments) was off by a factor of 1.32 on average, where our limit for passing is 1.35, against the measured residual resistivities of 21 crystals with 2 to 26% of vacancies or solutes. It gave 0.6 to 1.3 times the measured value, but 3.5 times for one nitride whose perfect crystal is unstable. It put in the right order all ten pairs that differ only in amount, and whose measured values differ by over 20%. None had interstitials or exchanged atoms, and none was of NiAl, TiN, Ru, Mo, Rh or Ir."}], "members": [{"member": "C on sites of Ru", "note": "In the relaxation up to 11% of a cell's atoms on sites moved by over 0.6 Å, so the lattice has partly rebuilt itself, and the name says only how it began.", "r²SCAN": 153.0, "PBEsol": 147.0, "LDA": 144.0}, {"member": "Cl on sites of Si", "r²SCAN": 93.2, "PBEsol": 86.9, "LDA": 85.2}, {"member": "F on sites of Ru", "note": "In the relaxation up to 13 of a cell's atoms on sites moved by over 0.6 Å, so many of its defects may have changed their form, and the name says only how they began.", "r²SCAN": 82.5, "PBEsol": 85.4, "LDA": 84.5}, {"member": "O between the sites", "r²SCAN": 162.0, "PBEsol": 154.0, "LDA": 151.0}, {"member": "Ru on sites of Si", "r²SCAN": 176.0, "PBEsol": 159.0, "LDA": 154.0}, {"member": "Si on sites of Ru", "note": "In the relaxation up to 19 of a cell's atoms on sites moved by over 0.6 Å, so many of its defects may have changed their form, and the name says only how they began. A relaxation stopped early, with forces of up to 0.10 eV/Å and pressures of up to 0.2 GPa.", "r²SCAN": 99.3, "PBEsol": 89.6, "LDA": 85.8}, {"member": "vacancies on sites of Ru", "note": "In r²SCAN the cells differ so much that the value is over 15% unsure.", "r²SCAN": 41.5, "PBEsol": 40.0, "LDA": 38.9}, {"member": "vacancies on sites of Si", "note": "In r²SCAN the cells differ so much that the value is over 15% unsure.", "r²SCAN": 37.3, "PBEsol": 34.6, "LDA": 33.8}], "agreement": {"margin": 2.0, "all methods": {"on_each_member's_sign": {"agree": 8, "disagree": 0}, "on_each_pair's_order": {"agree": 25, "disagree": 0, "too_close_to_tell": 3}}, "PBEsol against r²SCAN": {"on_each_member's_sign": {"agree": 8, "disagree": 0}, "on_each_pair's_order": {"agree": 27, "disagree": 0, "too_close_to_tell": 1}, "mean_difference": -6.04, "mean_absolute_difference_as_percent_of_the_mean_size": 6.4, "mean_absolute_difference_in_changes_between_members_as_percent_of_their_mean_size": 11.0}, "LDA against r²SCAN": {"on_each_member's_sign": {"agree": 8, "disagree": 0}, "on_each_pair's_order": {"agree": 25, "disagree": 0, "too_close_to_tell": 3}, "mean_difference": -8.45, "mean_absolute_difference_as_percent_of_the_mean_size": 8.5, "mean_absolute_difference_in_changes_between_members_as_percent_of_their_mean_size": 13.7}}}]}